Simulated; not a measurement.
{"formula": "La2MgPtO6", "space_group": "R-3", "property": "orbital make-up of the electronic states", "method": {"name": "r²SCAN, with Löwdin's projections of the states", "program": "our DFT code", "known_error": "In our tests on 61 crystals, our DFT code and VASP agreed within 0.05 eV on a centre and 1 point on a share nine times in ten, but another choice of orbitals often changes a share by 10 to 60% of itself, and typically moves a centre by 0.1 eV, or by 0.3 for an early metal's d and 0.7 for a metal's p."}, "notes": ["Our DFT code projects the states on free atoms' orbitals, made orthogonal by Löwdin's method, and our own script averages over energy, so counts and shares are approximate.", "A shell's centre is the mean energy of the middle 80% of its filled states, over all its element's atoms, and its marks are the means around their 10% and 90% points. Its count includes its share of the bonds, so a formally empty shell has one too.", "What a shell has below the lowest energy that is counted, as in the 2s bands of N, O and F, is left out, so its count can be short.", "Energies are from the valence-band top, and states are counted down to −12 eV. A shell may have gaps between its marks, so its centre is a mean and needn't be a level. Weight in a distant band can pull a mark far out, and the centre too.", "The shares of the highest filled and the lowest empty state are means over any states that are degenerate with them. Those within 0.3 eV can differ, since a flatter band nearby can outweigh that state.", "The rest of the states lies in shells that aren't named, such as most elements' outer s, or in no orbital, as between the atoms. Most metals' empty p shells aren't projected on, so their neighbours' counts and shares take in part of that weight.", "The d shell of La is wide enough to take in part of the neighbours' states, so its weight in the filled states can be too high.", "The f shell of La is empty in the free atom, so its count is mixed in from other states, and its weight in the filled states depends much on the projection.", "r²SCAN puts the empty f levels of La too low, so their share of the lowest empty states can be too high.", "These states are calculated without spin–orbit coupling, which would split Pt 5d.", "The remaining notes are on the crystal's structure and ground state.", "In our tests on compounds of Rh, Ir, Pd, Pt or Au with oxygen or a halogen, the gap in r²SCAN was typically 30 to 50% narrower than HSE06's, which may itself be too wide."], "structure": {"cell": {"a": 5.666, "c": 13.361}, "sites": [["La", "6c", 0, 0, 0.2508], ["Mg", "3a", 0, 0, 0], ["Pt", "3b", 0, 0, 0.5], ["O", "18f", 0.0028, 0.4247, 0.2496]], "relaxed_in": "r²SCAN", "starting_structure": "a calculated one from the Alexandria database"}, "values": {"filled_shells": {"La 5d": {"electrons_per_atom": 1.2, "centre_eV": -3.33, "lower_mark_eV": -5.7, "upper_mark_eV": -1.0}, "La 4f": {"electrons_per_atom": 0.2, "centre_eV": -2.44, "lower_mark_eV": -4.9, "upper_mark_eV": -0.6}, "Pt 5d": {"electrons_per_atom": 7.6, "centre_eV": -3.77, "lower_mark_eV": -6.1, "upper_mark_eV": -0.3}, "O 2p": {"electrons_per_atom": 4.9, "centre_eV": -3.02, "lower_mark_eV": -5.7, "upper_mark_eV": -1.0}}, "shares_within_0.3_eV_of_the_valence_band_top_percent": {"O 2p": 53, "Pt 5d": 40, "La 5d": 4, "La 4f": 1, "the rest": 2}, "shares_within_0.3_eV_of_the_conduction_band_bottom_percent": {"Pt 5d": 46, "O 2p": 35, "La 4f": 4, "La 5d": 3, "the rest": 13}, "shares_of_the_highest_filled_state_percent": {"O 2p": 55, "Pt 5d": 40, "La 5d": 2, "La 4f": 2, "the rest": 1}, "shares_of_the_lowest_empty_state_percent": {"Pt 5d": 47, "O 2p": 32, "La 4f": 3, "La 5d": 2, "the rest": 16}}, "ground_state": {"method": "r²SCAN", "program": "our DFT code", "energy_above_hull_meV_per_atom": 8, "magnetic_order": "none"}, "notes_on_the_results": {"notes": ["The remaining notes are on the crystal's structure and ground state.", "The crystal lies 8 meV per atom above another structure of this formula, one built by analogy with a form of Pr₂MgPtO₆, in space group P2_1/c."]}, "run_times": {"this_property": ["Our DFT code, r²SCAN single point with density of states (10 atoms, 6×6×6 k-mesh, 12×12×12 k-mesh for the density of states): 14 s on 16 vCPUs (AMD EPYC)."]}}